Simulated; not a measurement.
{"formula": "Y2O3", "space_group": "Ia-3", "property": "point defect", "of": {"defect": "H on O's site"}, "method": {"name": "r²SCAN supercell at one k-point, searched from several starting structures in PBEsol, corrected for its size, and set against HSE06's band edges, with the energies of the states that are stable or nearly so from a larger supercell of 160 atoms", "program": "VASP 6.6.1, with our DFT code for the band edges and the permittivity, and pydefect 0.10.1 for the correction", "known_error": "This sort of defect wasn't checked systematically, but donors' levels deeper than 0.1 eV were 0.4 eV from measured ones on average, and anion vacancies' 0.6 eV; formation energies were 0.5 eV off for Schottky and Frenkel pairs, nearly all in halides, and a like calculation of neutral oxygen vacancies was 0.8 eV off; those tests had no larger supercell."}, "notes": ["The remaining notes are on the crystal's structure and ground state.", "The gap in r²SCAN is typically 20 to 30% too narrow, by our tests."], "caution": "Some of these results are doubtful; see the notes after them.", "structure": {"cell": {"a": 10.61}, "sites": [["Y", "8a", 0, 0, 0], ["Y", "24d", 0.2826, 0, 0.25], ["O", "48e", 0.0983, 0.1408, 0.6299]], "relaxed_in": "r²SCAN", "starting_structure": "a measured one from the Crystallography Open Database"}, "values": {"host_band_gap_eV": 5.65, "stable_charges": null, "transition_levels": [{"charges": "+1/0", "above_valence_band_eV": null, "below_conduction_band_eV": null}, {"charges": "0/-1", "above_valence_band_eV": null, "below_conduction_band_eV": null}], "formation_energy_with_fermi_level_at_valence_band_top_eV": {"+1": -3.98, "0": null, "-1": 5.81, "-2": 11.54, "-3": 17.61}, "formation_energy_with_fermi_level_in_mid_gap_eV": -1.16, "growth_for_these_energies": {"favours_the_defect": "most", "chemical_potentials_from_elements_at_0_K_eV": {"H": -1.2, "O": -6.45}, "in_equilibrium_with": ["elemental Y", "solid YH₂ from the Materials Project"]}, "unpaired_electrons": {"+1": 0, "0": 1, "-1": 0}}, "ground_state": {"method": "r²SCAN", "program": "our DFT code", "energy_above_hull_meV_per_atom": 0, "magnetic_order": "none"}, "notes_on_the_results": {"notes": ["Charges from +1 to −3 were calculated, in a supercell of 80 atoms whose images lie 10.6 Å apart. There, at one mean-value k-point, away from Γ, VASP relaxed 32 defect structures with PBEsol, and then, with r²SCAN, the best at each charge that the defect held. A relaxation stops, often at its first step in the second functional, once it is predicted to gain under 4 meV more in the first or 8 meV in the second, and that gain is counted. One that runs out of steps may have up to 50 meV left. The size correction (after Kumagai and Oba) uses a static permittivity of 12.8.", "Aligned by the mean electrostatic potential, HSE06's valence-band top lies 0.74 eV below r²SCAN's, and its conduction-band bottom 0.24 eV above r²SCAN's, whose gap is 4.67 eV with the supercell's settings. Unless it is said below, a deep level stays put while those edges move, so its depth changes by that edge's shift.", "With r²SCAN, VASP also relaxed the states that are stable or nearly so in a larger supercell, of 160 atoms whose images lie 15.0 Å apart, and corrected them likewise. That changed their energies by +0.02 eV at +1, +0.01 eV at 0, 0.00 eV at 0 with the electron trapped, +0.01 eV at −1 and +0.20 eV at −2. The results include those changes, while the structures, the relaxation that follows a capture and any other state's energy are the first cell's. Counting from the valence-band top, the first cell alone gave (+1/0) at 4.65 eV; (0/−1) unsettled at 5.15 eV; (−1/−2) at 5.53 eV. Not all of that is settled.", "The charges' crossing (+1/−1) lies 4.90 eV above the valence-band top.", "At a charge of +1, it has 4 Y at 2.34 to 2.46 Å and 2 O at 2.85 Å, where O had 4 Y at 2.25 to 2.33 Å and 2 O at 2.92 Å. At a charge of −1, it has 4 Y at 2.27 to 2.38 Å and 5 O at 2.54 to 2.69 Å, where O had 4 Y at 2.25 to 2.33 Å (of which 2 Y are now 4.06 to 4.32 Å away), and lies 2.3 Å off the site. At a charge of 0 the defect has the localised electron. It is shared by two Y, which close from 4.23 to 3.99 Å and hold 26% and 20% of its orbital.", "The following capture's numbers are only for information, and aren't settled, since the energy of one of its two charges isn't. At a charge of 0 the defect can capture a hole from the valence-band top, which frees 4.63 eV. The atoms then move, by 2.4 amu^½ Å in mass-weighted distance, and give 1.03 eV to phonons, so the emission peaks at 3.60 eV. Of that relaxation, 0.34 eV is the correction for the cell's size, mostly for the ions' polarisation beyond it. The motion and its forces are only those within the cell. By the forces that set off that motion, the phonons' mean energy is 60 meV, and so the Huang–Rhys factor is 17. That makes the band 0.58 eV wide at half its height in the cold, and 0.65 eV at 300 K. The two states' parabolas cross 3.2 eV up, which is the classical barrier to capture without light. Any error in HSE06's gap passes into these energies.", "At a charge of 0 the electron is loosely trapped. In our tests such ones came out up to 1.1 eV deeper than in HSE06, so that charge's energy and levels aren't settled.", "These numbers aren't settled, and are only for information. The charges that came out stable are +1, 0 and −1. With the Fermi level at the valence-band top, the formation energy came out at 0.65 eV at a charge of 0. A localised carrier's energy is from an orbital of the distorted cell without it, and moves with its band edge from r²SCAN to HSE06. Counted from the valence-band top, the runs put the level (+1/0) at 4.63 eV and the level (0/−1) at 5.16 eV.", "H₂ and O₂ are taken as no richer than at 1000 K and 1 bar, and all else is at 0 K. Steam and hydrogen's other gaseous compounds are counted only as solids at 0 K, so in a crystal that hydrogen reduces easily the true formation energy is higher. With the Fermi level less than 3.98 eV above the valence-band top its energy is below zero, so it would form until it had pushed the Fermi level back.", "At a charge of −1 it has moved so far that it is really an interstitial beside a vacancy. Only the nearest neighbours are listed, so longer bonds may be left out. HSE06 often makes so wide a gap too narrow, by a few tenths of an eV or, in the widest, by over 2 eV, so levels may lie further from one edge or both than is given, and one just inside the true gap may be missed. The edges' error also passes into the formation energies of charged states, and of those with a shallow or localised carrier.", "This defect has settled charges or levels only in HSE06, so no other functional confirms them. The defect wasn't calculated in DD-RSH-CAM.", "The remaining notes are on the crystal's structure and ground state.", "Only estimates put some other structures of this formula higher, so one may still be lower. They rest partly on a stored DFT result in ABINIT's r²SCAN, shifted by a fit to the scale of our DFT code's r²SCAN, and partly on structures that a learned potential relaxed, and DFT didn't."]}, "run_times": {"this_property": ["Our DFT code, r²SCAN single point (40 atoms, 3×3×3 k-mesh): 11 s on 4 vCPUs (Intel Xeon 6975P-C).", "Our DFT code, HSE06 single point with band energies (40 atoms, 2×2×2 k-mesh, bands at 2 k-points): 1.7 min on 16 vCPUs (AMD EPYC).", "Our DFT code, r²SCAN single point with band energies (40 atoms, 32 k-points, bands at 4 k-points): 79 s on 4 vCPUs (AMD EPYC 7R43).", "Our DFT code, r²SCAN DFPT Γ-point phonons, permittivity and Born charges with their ground state (40 atoms, 3×3×3 k-mesh, further k-points of its own for the field's response): 6 s on one H100 GPU.", "pydefect, finite-size charge corrections, 44 runs: 2 to 4 s each on 4 vCPUs, summing to 1.7 min.", "Its runs, timed or not, include those on the perfect crystal, and any on an element, but not those behind its hull of competing phases."]}}